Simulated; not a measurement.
{"formula": "Rb2Pb2USe6", "space_group": "C2/m", "property": "relaxed structure and formation energy", "method": {"name": "r²SCAN+rVV10", "program": "dft", "known_error": "On compounds of Pa to Cm in our tests, with or without rVV10, it missed over 50 measured formation enthalpies by 0.07 to 0.08 eV per atom and 147 volumes by 2.2% on average. Its competing phases and elements may have used any of our builds. Put on one zero, their energies agreed within 0.13 meV per atom in nine of ten, but about one magnetic run in fifty ended in another state."}, "notes": ["A learned potential took the relaxation's first steps, and DFT finished it. No distortion of lower symmetry was looked for, except any that an order of spins or orbitals brings, so the crystal may be unstable against one.", "The values with spin–orbit coupling rest on a further run, with no atom moved. All the others leave it out. With Pa to Cm we haven't tested the coupling's effect on the formation energy against measurement, and it can differ much between functionals and between programs.", "The hull is built from a list of measured and predicted phases of these elements, in the same method. Most of those were relaxed by a learned potential and then loosely by DFT, which in a few left the potential's cell as it was.", "In our tests the cohesive energies of Th to Cm missed by up to 1 eV per atom.", "Without spin–orbit coupling, which lowers free atoms of Tl, Pb, Bi and Po, the cohesive energy is too high.", "A label such as Se1 counts that element's sites, in the structure's order.", "The formation energy is relative to bcc Rb, fcc Pb, α-U and trigonal Se.", "Our list of phases has no other structure of this formula, so none was compared.", "Uranium has no stable isotope, so this crystal is radioactive.", "Without spin–orbit coupling, the gap in r²SCAN+rVV10 of a compound of Pb, Bi or Po can be far wider than the real one, as it is in PbTe and Bi₂Te₃.", "With spin–orbit coupling a gap in r²SCAN+rVV10 is usually too narrow, so it needn't be nearer the real one than the gap without."], "structure": {"cell": {"a": 7.479, "b": 12.741, "c": 8.306, "beta": 108.73}, "sites": [["Rb", "4g", 0, 0.1786, 0], ["Pb", "4h", 0, 0.3317, 0.5], ["U", "2c", 0, 0, 0.5], ["Se", "4i", 0.2244, 0, 0.3034], ["Se", "8j", 0.2219, 0.1493, 0.699]], "relaxed_in": "r²SCAN+rVV10", "before_relaxation": {"source": "a calculated one from the Alexandria database", "space_group": "C2/m", "cell": {"a": 7.601, "b": 12.855, "c": 8.46, "beta": 108.47}, "sites": [["Rb", "4g", 0, 0.1767, 0], ["Pb", "4h", 0, 0.3311, 0.5], ["U", "2c", 0, 0, 0.5], ["Se", "4i", 0.2232, 0, 0.3067], ["Se", "8j", 0.2192, 0.1494, 0.6956]]}}, "values": {"formation_energy_eV_per_atom": -1.093, "energy_above_hull_meV_per_atom": 50, "cohesive_energy_eV_per_atom": 3.83, "band_gap_eV": 0.85, "gap_is_direct": true, "least_direct_gap_eV": 0.85, "density_g_per_cm3": 5.75, "volume_Å3_per_atom": 34.07, "magnetic_order": "none", "formation_energy_with_spin_orbit_eV_per_atom": -1.072, "band_gap_with_spin_orbit_eV": 0.67, "least_direct_gap_with_spin_orbit_eV": 0.71, "dimensions_of_bonding": 3, "is_polar": false, "nearest_neighbours_Å": {"U–Se": 2.69, "Pb–Se": 3.02, "Rb–Se": 3.41}, "neighbours": {"Rb": "6 Se (2 at 3.41, 2 at 3.44 and 2 at 3.47 Å) [RbSe₆ octahedron, angles 68 to 106°]", "Pb": "6 Se (2 at 3.02, 2 at 3.05 and 2 at 3.06 Å) [PbSe₆ octahedron, angles 77 to 97°]", "U": "6 Se (2 at 2.69 and 4 at 2.71 Å) [USe₆ octahedron]", "Se1": "1 U at 2.69 Å, 2 Pb at 3.06 Å and 2 Rb at 3.41 Å", "Se2": "1 U at 2.71 Å, 2 Pb at 3.02 and 3.05 Å and 2 Rb at 3.44 and 3.47 Å"}, "lowest_mixture_of_other_formulas": [{"formula": "Rb3Pb2USe6", "space_group": "C2/m", "share_of_atoms": 0.654, "formation_energy_eV_per_atom": -1.256, "structure_is_from": "Alexandria"}, {"formula": "RbU2Se6", "space_group": "Immm", "share_of_atoms": 0.164, "formation_energy_eV_per_atom": -1.368, "structure_is_by_analogy": true}, {"formula": "PbSe", "space_group": "Fm-3m", "share_of_atoms": 0.145, "formation_energy_eV_per_atom": -0.669, "structure_is_from": "the Materials Project"}, {"formula": "Se", "share_of_atoms": 0.036}], "energy_above_that_mixture_meV_per_atom": 50}, "notes_on_the_results": {"notes": ["Through its 6 Se, Pb shares edges with 3 Pb and 3 U. Through its 6 Se, U shares edges with 6 Pb. That count leaves out Rb.", "No moments survive from a start with parallel spins.", "The band gap is direct, at the zone-boundary point k = (0, 0, 0.5). The conduction bands are as low at the zone-boundary point k = (0.5, 0.5, 0), to within 0.01 eV. Here k is in the reciprocal axes of the conventional cell.", "Spin–orbit coupling changes the gap by at most a third, and on average narrows the direct gaps by under a third of the least one, so the bands are taken not to be inverted by it."]}, "run_times": {"relaxation_and_ground_state": ["The learned potential PET-OMat, first guess at the structure, which DFT may not use (11 atoms): 10 s on 4 vCPUs (Intel Xeon).", "r²SCAN+rVV10 single point, 2 runs (11 atoms): 28 s (32 k-points) and 40 s (3×3×3 k-mesh, spin-polarised) on 4 vCPUs (Intel Xeon).", "r²SCAN+rVV10 single point, 2 runs (11 atoms): 13 s (128 k-points) and 13 s (100 k-points) on 16 vCPUs (Intel Xeon).", "r²SCAN+rVV10 relaxation (11 atoms, 63 k-points, 6 steps): 96 s on 16 vCPUs (Intel Xeon).", "r²SCAN+rVV10 single point with band energies, 2 runs (11 atoms, 63 k-points): 15 s (bands at 119 k-points) and 22 s (bands at 68 k-points) on 16 vCPUs.", "r²SCAN+rVV10+SOC single point with band energies, 2 runs (11 atoms, 32 k-points): 19 s (with a search for the band edges over many further k-points) and 24 s (bands at 8 k-points) on 16 vCPUs.", "Together these used 59 vCPU-minutes."]}}